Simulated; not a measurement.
{"formula": "NbVB4", "space_group": "Immm", "property": "orbital make-up of the electronic states", "method": {"name": "r²SCAN, with Löwdin's projections of the states", "program": "our DFT code", "known_error": "In our tests on 61 crystals, our DFT code and VASP agreed within 0.05 eV on a centre and 1 point on a share nine times in ten, but another choice of orbitals often changes a share by 10 to 60% of itself, and typically moves a centre by 0.1 eV, or by 0.3 for an early metal's d and 0.7 for a metal's p."}, "notes": ["Our DFT code projects the states on free atoms' orbitals, made orthogonal by Löwdin's method, and our own script averages over energy, so counts and shares are approximate.", "A shell's centre is the mean energy of the middle 80% of its filled states, over all its element's atoms, and its marks are the means around their 10% and 90% points. Its count includes its share of the bonds, so a formally empty shell has one too.", "Energies are from the Fermi level, and states are counted down to −17 eV. A shell may have gaps between its marks, so its centre is a mean and needn't be a level. Weight in a distant band can pull a mark far out, and the centre too.", "Densities of states are of both spins, and are converged to about 5%, except beside narrow peaks and in dips. Those at the Fermi level are averaged over about 0.1 eV, so beside a steep edge they take in its tail.", "The rest of the states lies in shells that aren't named, such as most elements' outer s, or in no orbital, as between the atoms. Most metals' empty p shells aren't projected on, so their neighbours' counts and shares take in part of that weight.", "The remaining notes are on the crystal's structure and ground state.", "r²SCAN can give a metal moments that are too large, or that the real one lacks, and can choose the wrong order."], "caution": "The crystal's structure or ground state is in some doubt; see the notes after the results.", "structure": {"cell": {"a": 3.047, "b": 5.277, "c": 6.432}, "sites": [["Nb", "2a", 0, 0, 0], ["V", "2c", 0.5, 0.5, 0], ["B", "8l", 0, 0.3335, 0.2471]], "relaxed_in": "r²SCAN", "starting_structure": "a calculated one from the Alexandria database"}, "values": {"filled_shells": {"Nb 4d": {"electrons_per_atom": 4.1, "centre_eV": -4.81, "lower_mark_eV": -10.3, "upper_mark_eV": -1.2}, "V 3d": {"electrons_per_atom": 3.9, "centre_eV": -2.94, "lower_mark_eV": -7.2, "upper_mark_eV": -0.3}, "B 2p": {"electrons_per_atom": 2.5, "centre_eV": -6.1, "lower_mark_eV": -10.8, "upper_mark_eV": -3.2}}, "states_at_the_fermi_level_per_eV_per_atom": 0.28, "mean_states_per_eV_per_atom_in_ranges_from_the_fermi_level": {"−1.5 to 0 eV": 0.23, "−0.3 to 0 eV": 0.34, "0 to 0.3 eV": 0.3, "0 to 1.5 eV": 0.53}, "shares_at_the_fermi_level_percent": {"V 3d": 58, "Nb 4d": 25, "B 2p": 16, "the rest": 2}, "states_at_the_fermi_level_per_eV_per_atom_of_its_element": {"Nb 4d": 0.42, "V 3d": 0.98, "B 2p": 0.067}}, "ground_state": {"method": "r²SCAN", "program": "our DFT code", "energy_above_hull_meV_per_atom": 36, "magnetic_order": "antiferromagnetic"}, "notes_on_the_results": {"notes": ["Within 1.5 eV of the Fermi level the density of states, per eV and atom and averaged over about 0.1 eV, is highest (0.72) at +1.35 eV. Within 1.5 eV of the Fermi level it is lowest (0.062) at the lower end of that range.", "The remaining notes are on the crystal's structure and ground state.", "Another structure of this formula, one from the Materials Project in space group P6/mmm, lies 21 meV per atom below the crystal."]}, "run_times": {"this_property": ["Our DFT code, r²SCAN single point with density of states (12 atoms, 567 k-points, 3,328-point k-mesh for the density of states, spin-polarised): 97 s on 16 vCPUs (AMD EPYC)."]}}